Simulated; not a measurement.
{"formula": "C13H21BrMgO", "space_group": "P-1", "property": "relaxed structure and formation energy", "method": {"name": "r²SCAN+rVV10", "program": "dft", "known_error": "On molecular and organic crystals with hydrogen in our tests, none with a Hubbard U, it put 14 formation energies 0.1 eV per atom below their measured enthalpies, and made volumes 5% too small, on average. Its competing phases and elements may have used any of our builds. Put on one zero, their energies agreed within 0.13 meV per atom in nine of ten, but about one magnetic run in fifty ended in another state."}, "notes": ["The hull is built from a list of measured and predicted phases of these elements, in the same method. Most of those were relaxed by a learned potential and then loosely by DFT, which in a few left the potential's cell as it was.", "The formation energy leaves out zero-point energy, which matters with so much hydrogen.", "The cohesive energy is relative to free atoms, and not to free molecules.", "An organic compound can lie far above the hull and still keep, since its bonds change only over high barriers.", "The groups are judged by their atoms' distances, and leave out bonds to metals.", "A label such as H1 counts that element's sites, in the structure's order.", "Our list of phases has no other structure of this formula, so none was compared.", "In a crystal of molecules, the gap in r²SCAN+rVV10 was typically 35 to 45% narrower than by G₀W₀ in our tests."], "caution": "Some of these results are doubtful; see the notes after them.", "structure": {"cell": {"a": 7.532, "b": 8.438, "c": 12.224, "alpha": 86.28, "beta": 81.87, "gamma": 63.23}, "sites": [["Mg", "2i", 0.0626, 0.4224, 0.3604], ["H", "2i", -0.0004, 0.5504, 0.0975], ["H", "2i", 0.0474, 0.701, 0.8408], ["H", "2i", 0.0642, 0.9765, 0.7573], ["H", "2i", 0.0709, 0.0959, 0.3164], ["H", "2i", 0.0984, 0.649, 0.1785], ["H", "2i", 0.1784, 0.863, 0.6314], ["H", "2i", 0.1779, 0.6206, 0.0349], ["H", "2i", 0.1975, 0.8791, 0.0934], ["H", "2i", 0.1024, 0.0749, 0.0128], ["H", "2i", 0.2975, 0.6683, 0.7996], ["H", "2i", 0.2649, 0.0864, 0.8301], ["H", "2i", 0.2962, 1.0327, 0.0933], ["H", "2i", 0.3786, 0.3767, 0.5832], ["H", "2i", 0.3653, 0.0069, 0.3859], ["H", "2i", 0.3263, 0.748, 0.3162], ["H", "2i", 0.4396, 0.5495, 0.6101], ["H", "2i", 0.3711, 0.0809, 0.6414], ["H", "2i", 0.4684, 0.2469, 0.772], ["H", "2i", 0.4469, 0.3598, 0.9628], ["H", "2i", 0.4856, 0.1276, 0.4224], ["H", "2i", 0.5497, 0.411, 0.789], ["C", "2i", 0.0775, 0.8695, 0.7063], ["C", "2i", 0.1555, 0.6976, 0.7703], ["C", "2i", 0.1369, 0.5586, 0.109], ["C", "2i", 0.2382, 0.9706, 0.0412], ["C", "2i", 0.308, 0.2995, 0.2357], ["C", "2i", 0.3043, 0.3784, 0.1301], ["C", "2i", 0.389, 0.4534, 0.6486], ["C", "2i", 0.3862, 0.9551, 0.8416], ["C", "2i", 0.3917, 0.8758, 0.9455], ["C", "2i", 0.4528, 0.2933, 0.0423], ["C", "2i", 0.4692, 0.1308, 0.2475], ["C", "2i", 0.489, 0.0406, 0.3586], ["C", "2i", 0.5271, 0.334, 0.7289], ["O", "2i", 0.1856, 0.5497, 0.702], ["Br", "2i", 0.0053, 0.2868, 0.5511]], "relaxed_in": "r²SCAN+rVV10", "before_relaxation": {"source": "a measured one from the Crystallography Open Database", "space_group": "P-1", "cell": {"a": 7.852, "b": 8.828, "c": 12.136, "alpha": 87.29, "beta": 82.52, "gamma": 65.4}, "sites": [["Mg", "2i", 0.0667, 0.4076, 0.3642], ["H", "2i", 0.026, 0.5339, 0.1207], ["H", "2i", 0.0463, 0.7324, 0.8318], ["H", "2i", 0.0471, 0.9808, 0.758], ["H", "2i", 0.0571, 0.0891, 0.3177], ["H", "2i", 0.1391, 0.6219, 0.1731], ["H", "2i", 0.1548, 0.8882, 0.6428], ["H", "2i", 0.1757, 0.5828, 0.0425], ["H", "2i", 0.1848, 0.8829, 0.0534], ["H", "2i", 0.1882, 0.0586, 0.0178], ["H", "2i", 0.2584, 0.7098, 0.7923], ["H", "2i", 0.3155, 0.0441, 0.8284], ["H", "2i", 0.3271, 0.942, 0.1025], ["H", "2i", 0.3541, 0.4523, 0.571], ["H", "2i", 0.3588, 0.02, 0.3788], ["H", "2i", 0.3898, 0.6646, 0.3281], ["H", "2i", 0.4034, 0.5953, 0.6156], ["H", "2i", 0.416, 0.0512, 0.644], ["H", "2i", 0.4366, 0.3019, 0.734], ["H", "2i", 0.4401, 0.3527, 0.9794], ["H", "2i", 0.4656, 0.1233, 0.4193], ["H", "2i", 0.4861, 0.4447, 0.7785], ["C", "2i", 0.0642, 0.891, 0.7073], ["C", "2i", 0.137, 0.7288, 0.766], ["C", "2i", 0.147, 0.543, 0.1164], ["C", "2i", 0.2654, 0.9432, 0.0371], ["C", "2i", 0.3009, 0.2966, 0.2407], ["C", "2i", 0.3019, 0.3733, 0.1361], ["C", "2i", 0.3548, 0.5102, 0.6387], ["C", "2i", 0.4122, 0.9367, 0.8381], ["C", "2i", 0.4137, 0.8599, 0.9405], ["C", "2i", 0.4428, 0.2965, 0.0483], ["C", "2i", 0.4509, 0.1396, 0.2508], ["C", "2i", 0.4662, 0.0501, 0.3609], ["C", "2i", 0.4828, 0.3876, 0.712], ["O", "2i", 0.1647, 0.5912, 0.6932], ["Br", "2i", 0.0284, 0.2982, 0.5636]]}}, "values": {"formation_energy_eV_per_atom": -0.224, "energy_above_hull_meV_per_atom": 152, "cohesive_energy_eV_per_atom": 4.42, "band_gap_eV": 4.3, "gap_is_direct": false, "least_direct_gap_eV": 4.32, "density_g_per_cm3": 1.44, "volume_Å3_per_atom": 9.28, "magnetic_order": "none", "covalent_groups_of_non_metals_per_formula_unit": {"C9H11": 1, "C4H10O": 1}, "dimensions_of_bonding": 0, "is_polar": false, "nearest_neighbours_Å": {"H–C": 1.09, "C–C": 1.39, "C–O": 1.45, "Mg–O": 2.03, "Mg–Br": 2.55}, "neighbours": {"Mg": "1 O at 2.03 Å, 1 C at 2.12 Å (O–Mg–C 107°) and 2 Br at 2.55 and 2.60 Å [MgOCBr₂, with angles of 92 to 126°]", "H1, H2, H3, H4, H5, H6, H7, H8, H9, H10, H11, H12, H13, H14, H15, H16, H17, H18, H19, H20 and H21": "1 C at 1.09 to 1.10 Å", "C1, C3, C4, C12 and C13": "3 H at 1.09 to 1.10 Å and 1 C at 1.50 to 1.51 Å", "C2 and C7": "2 H at 1.09 to 1.10 Å (108 to 109° apart), 1 O at 1.45 to 1.46 Å and 1 C at 1.51 Å (O–C–C 111 to 112°)", "C5": "2 C at 1.41 Å (116° apart) and 1 Mg at 2.12 Å", "C6, C9 and C11": "3 C at 1.39 to 1.51 Å", "C8 and C10": "1 H at 1.09 Å and 2 C at 1.39 to 1.40 Å (C–C–C 121°)", "O": "2 C at 1.45 and 1.46 Å (114° apart) and 1 Mg at 2.03 Å", "Br": "2 Mg at 2.55 and 2.60 Å (88° apart)"}, "shortest_distances_of_other_pairs_Å": {"Mg–Mg": 3.58}, "lowest_mixture_of_other_formulas": [{"formula": "CH4", "space_group": "I-43m", "share_of_atoms": 0.676, "formation_energy_eV_per_atom": -0.258, "structure_is_from": "the Materials Project"}, {"formula": "C", "share_of_atoms": 0.216}, {"formula": "Mg(OH)Br", "space_group": "Pnma", "share_of_atoms": 0.108, "formation_energy_eV_per_atom": -1.866, "structure_is_by_analogy": true}], "energy_above_that_mixture_meV_per_atom": 152}, "measured": ["Measured at 173 K: a = 7.852 Å, b = 8.828 Å, c = 12.136 Å, α = 87.29°, β = 82.52° and γ = 65.40° (Seven et al., Acta Crystallographica E, 2013; COD 2238224). The relaxed volume is 9.4% smaller. In the measured cell, the relaxed fractional coordinates put the farthest atom 0.74 Å from its measured place."], "notes_on_the_results": {"notes": ["DFT reaches this structure both by itself and after a learned potential has taken the relaxation's first steps. No distortion of lower symmetry was looked for, except any that an order of spins or orbitals brings, so the crystal may be unstable against one.", "The crystal's relaxation moved far from the starting structure.", "Its volume ends 9% smaller than in the measured structure from which it began. The calculation leaves out thermal and zero-point expansion.", "Through its 1 O and 2 Br, Mg shares an edge with 1 Mg. That count leaves out C.", "The strongest bonds, judged by their lengths, form separate Mg₂H₄₂C₂₆O₂Br₂ groups, and the shortest contact between those is H–H at 2.24 Å. Between atoms other than H it is C–C at 3.38 Å.", "The formation energy is relative to hcp Mg, H₂ molecules, graphite, O₂ molecules and solid Br₂.", "No moments survive from a start with parallel spins.", "The band gap is indirect, from Γ to a point near k = (0.17, −0.33, 0.17). The least direct gap lies at a point near k = (0.12, −0.24, 0.23). Here k is in the reciprocal axes of the conventional cell."]}, "run_times": {"relaxation_and_ground_state": ["The learned potential PET-MAD, first guess at the structure, which DFT may not use (74 atoms): 51 s on 4 vCPUs (Intel Xeon).", "r²SCAN+rVV10 single point, 2 runs (74 atoms, 18 k-points, spin-polarised): 10 to 43 s each on 16 vCPUs.", "r²SCAN+rVV10 relaxation, 5 runs (74 atoms): from 7 s (18 k-points, 2 steps) to 74 s (18 k-points, 16 steps) on 16 vCPUs, summing to 3.0 min.", "r²SCAN+rVV10 single point with band energies, 2 runs (74 atoms, 18 k-points): 21 s (bands at 95 k-points) and 24 s (bands at 51 k-points) on 16 vCPUs.", "Together these used 78 vCPU-minutes."]}}